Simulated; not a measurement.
{"material": "amorphous Nb₄₈Hf₃₀Ta₁₄Ti₈ oxide", "nominal_atomic_percent": {"Hf": 9.06, "Nb": 14.5, "O": 69.79, "Ta": 4.23, "Ti": 2.42}, "how_its_cells_were_made": "The learned potential PET-MAD-S 1.6 cooled 6 melts of about 98 atoms (starting temperature 4000 to 4500 K) at 88 to 99 K/ps, with its pressure corrected to DFT's, to 45% of their starting temperature, and then to 300 K in a few ps. VASP, in r²SCAN+rVV10 without spin, then relaxed each glass's atoms and volume at 0 K. Springs kept the hot anions from pairing. So fast a quench leaves more disorder than a real glass has, and the composition may really crystallise or unmix.", "cell": "Number 1 of 6. One cell's values scatter about the glass's.", "atoms_in_the_cell": {"Hf": 9, "Nb": 14, "O": 69, "Ta": 4, "Ti": 3}, "structure": {"method": "A learned potential's quench, last relaxed in r²SCAN+rVV10 by our DFT code.", "cubic_cell_side_angstrom": 11.117, "positions_angstrom": {"Hf": [[7.2, 5.42, 10.25], [0.42, 3.42, 5.42], [2.67, 6.94, 2.84], [6.58, 10.96, 5.52], [3.58, 10.74, 6.75], [2.51, 2.22, 0.24], [2.9, 3.61, 3.19], [9.29, 0.78, 3.88], [4.3, 2.87, 6.12]], "Nb": [[1.15, 9.72, 4.82], [9.18, 7.67, 10.3], [4.88, 9.55, 2.08], [5.8, 5.89, 2.61], [9.0, 6.01, 4.49], [8.13, 3.6, 1.68], [0.19, 4.51, 2.18], [6.49, 5.44, 6.51], [1.46, 2.14, 8.38], [7.89, 11.08, 0.41], [4.33, 4.55, 8.99], [4.72, 8.29, 5.12], [9.13, 1.05, 7.19], [5.59, 1.76, 9.63]], "O": [[9.21, 11.05, 1.98], [1.17, 8.13, 3.69], [5.62, 3.51, 10.35], [5.99, 9.36, 4.12], [0.61, 3.05, 3.4], [1.77, 3.87, 1.28], [6.17, 3.84, 5.75], [7.17, 0.78, 9.92], [5.34, 9.66, 6.52], [8.63, 10.83, 5.45], [8.14, 3.58, 10.82], [1.16, 0.99, 1.21], [9.58, 7.67, 3.95], [2.28, 0.02, 5.18], [10.52, 8.24, 8.97], [0.58, 2.77, 10.09], [9.45, 10.54, 8.07], [4.66, 11.11, 8.64], [6.56, 10.03, 1.11], [5.12, 5.97, 10.29], [3.73, 9.86, 0.66], [9.65, 1.25, 11.03], [9.08, 2.48, 2.8], [5.54, 7.59, 1.88], [9.24, 5.83, 10.01], [0.46, 6.4, 1.85], [3.78, 8.59, 9.56], [8.32, 5.87, 6.31], [5.18, 2.64, 8.04], [4.81, 0.18, 2.76], [7.32, 1.07, 7.1], [3.61, 8.82, 3.29], [2.46, 3.28, 5.21], [5.57, 7.07, 6.33], [7.38, 7.52, 10.01], [7.02, 6.04, 4.11], [6.55, 3.76, 2.76], [9.38, 7.61, 1.07], [10.56, 5.09, 5.08], [1.82, 5.28, 3.56], [0.82, 3.55, 7.38], [2.91, 1.64, 7.27], [10.99, 10.76, 3.96], [4.15, 4.76, 7.14], [8.99, 9.81, 10.8], [0.39, 10.35, 10.19], [6.49, 5.04, 8.36], [10.04, 1.97, 5.57], [4.14, 5.07, 2.28], [3.87, 2.41, 1.76], [4.37, 6.62, 4.11], [2.88, 5.8, 9.29], [7.02, 1.08, 3.91], [6.99, 1.79, 1.31], [2.18, 0.82, 9.87], [7.13, 5.48, 1.17], [9.23, 5.01, 2.84], [2.19, 10.05, 8.25], [3.06, 8.85, 5.82], [4.37, 1.02, 10.87], [10.24, 3.87, 0.82], [4.9, 0.93, 5.82], [4.6, 2.84, 4.07], [9.35, 2.46, 8.46], [3.07, 3.21, 9.6], [0.25, 9.35, 1.58], [2.83, 7.16, 0.9], [0.31, 9.3, 6.43], [0.31, 0.79, 7.77]], "Ta": [[3.44, 10.47, 9.89], [0.14, 9.86, 8.3], [5.64, 1.89, 2.72], [10.92, 10.95, 0.72]], "Ti": [[9.86, 2.84, 10.22], [10.64, 7.88, 2.36], [3.61, 7.02, 10.4]]}}, "density": {"method": "The volume that VASP's r²SCAN+rVV10 gave after the learned potential's quench.", "known_error": "It was 4% from the measured density (root mean square) in 45 oxide glasses and dense films.", "g_per_cm3": 5.9}, "thermal_conductivity": {"method": "Calculated by the harmonic theory of Allen and Feldman, in r²SCAN+rVV10 without spin, by our plane-wave PAW DFT code. That relaxed the cell's atoms again at its volume, to 0.003 eV/Å, and found its force constants by perturbation theory, at 500 eV and Γ. They were interpolated to 4×4×4 wavevectors, with the long-ranged forces of the Born charges. A mode's diffusivity sums its couplings to the others by the heat flux, and we gave that sum's delta function a Gaussian's standard deviation of 1.2 meV, which is four spacings of the lower half of the modes. The modes have Bose–Einstein statistics, and the structure is frozen at every temperature. Anharmonicity, the long free paths of sound waves, any electrons' heat and a film's interfaces are left out.", "known_error": "It usually reads low, and it failed its check on films. For about 55 bulk oxide glasses at room temperature, it gave a median 0.8 of the measured value, and 0.65 to 1.1 for eight in ten. About a quarter of those were measured as diffusivities, which we multiplied by our own heat capacities. For 19 oxide and nitride films the median was 0.8 too, but that range was 0.5 to 1.6, and it predicted the changes between one laboratory's films no better than assuming none. In–Zn and In–Ga–Zn oxides read 0.45 to 0.75, and no oxide of Hf or Zr could be checked. Other temperatures are nearly unchecked, and the cold values can be much lower still, as Si₃N₄'s was at 100 K.", "at_300_k_w_per_m_k": 0.723, "along_x_y_and_z_at_300_k_w_per_m_k": [0.735, 0.709, 0.725], "by_temperature_w_per_m_k": {"100 K": 0.36, "150 K": 0.497, "200 K": 0.597, "250 K": 0.669, "300 K": 0.723, "400 K": 0.792, "500 K": 0.832, "600 K": 0.857}}, "dielectric_response": {"method": "Perturbation theory in r²SCAN+rVV10 by our DFT code, on a shifted 2×2×2 mesh, with the ions' part from the harmonic modes at Γ. One soft mode can dominate that part in a cell.", "known_error": "These weren't themselves checked against measurements. In 356 oxide cells both constants were a median 2% above those of a method in VASP, whose static constant erred by about 25% against measured oxides. That one was 1.6 to 1.8 times too high for five of nine films with much La or Zr, and only 0.4 to 0.6 of the four highest measured constants, those of Nb₂O₅, SrTa₂O₆, LaLuO₃ and a bismuth borate.", "electronic_dielectric_constant": 4.39, "static_dielectric_constant": 22.1, "mean_born_charges_e": {"Hf": 5.31, "Nb": 5.88, "O": -2.48, "Ta": 6.47, "Ti": 5.11}}, "run_times": ["r²SCAN+rVV10 relaxation, perturbation theory with a field and Allen–Feldman sums in our DFT code (99 atoms): 686 s on 16 vCPUs (AMD EPYC)."]}